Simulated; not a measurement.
{"formula": "LaSnSb2", "space_group": "P4/mmm", "property": "plasma frequency and Fermi velocity", "method": {"name": "r²SCAN+rVV10", "program": "The DFT code and BoltzTraP2 26.3.1", "known_error": "In our tests on 28 metals, its plasma frequencies missed the measured ones by 13% in the median and were mostly too high, most of all in the magnets Fe and FeSn, at 1.7 and 2.6 times the measured."}, "notes": ["BoltzTraP2 interpolated the bands from 1152 irreducible k-points. The sums over the Fermi surface are at 300 K, without spin–orbit coupling. The plasma frequency is Drude's, unscreened. All electrons are taken to have one mean free path λ, which isn't calculated. Correlations that make electrons heavier are left out."], "structure": {"cell": {"a": 5.028, "c": 4.406}, "sites": [["La", "1a", 0, 0, 0], ["Sn", "1c", 0.5, 0.5, 0], ["Sb", "2e", 0, 0.5, 0.5]], "relaxed_in": "r²SCAN+rVV10", "starting_structure": "a calculated one from the Alexandria database"}, "values": {"plasma_frequency_eV": 6.79, "rms_fermi_velocity_1e5_m_per_s": 9.11, "resistivity_times_mean_free_path_1e-16_ohm_m2": 10.4, "lowest_plasma_frequency_eV": 5.92, "highest_plasma_frequency_eV": 7.19, "resistivity_times_mean_free_path_along_best_axis_1e-16_ohm_m2": 9.42, "resistivity_times_mean_free_path_along_worst_axis_1e-16_ohm_m2": 13.2}, "ground_state": {"method": "r²SCAN+rVV10", "program": "dft", "energy_above_hull_meV_per_atom": 107, "magnetic_order": "none"}, "notes_on_the_results": {"notes": ["The plasma frequency is 7.19 eV in the ab plane and 5.92 along c, with a root mean square of 6.79. On their own k-mesh, these sums have 0.59 states per eV and atom at the Fermi level.", "The resistivity times λ is 9.42 × 10⁻¹⁶ Ω m² in the ab plane and 13.2 along c, with a harmonic mean of 10.4."]}, "run_times": {"this_property": ["r²SCAN+rVV10 single point with band energies, 5 runs (4 atoms, 384 k-points): from 8 s (bands at 180 k-points) to 49 s (bands at 320 k-points) on 4 vCPUs (Intel Xeon), summing to 1.9 min.", "r²SCAN+rVV10 single point with band energies, 2 runs (4 atoms, 384 k-points): 10 s (bands at 1,152 k-points) and 11 s (bands at 440 k-points) on 16 vCPUs (Intel Xeon).", "BoltzTraP2, band interpolation and Boltzmann transport, 4 runs (4 atoms, 4 bands): from 9 s (80 irreducible k-points) to 16 s (1,152 irreducible k-points) on 4 vCPUs (AMD EPYC), summing to 44 s.", "Together these used 16 vCPU-minutes."]}}